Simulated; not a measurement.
{"formula": "Cu2AuSiSe4", "space_group": "I-42m", "property": "plasma frequency and Fermi velocity", "method": {"name": "r²SCAN", "program": "The DFT code and BoltzTraP2 26.3.1", "known_error": "In our tests on 28 metals, its plasma frequencies missed the measured ones by 13% in the median and were mostly too high, most of all in the magnets Fe and FeSn, at 1.7 and 2.6 times the measured."}, "notes": ["BoltzTraP2 interpolated the bands from 114 irreducible k-points. The sums over the Fermi surface are at 300 K, without spin–orbit coupling. The plasma frequency is Drude's, unscreened. All electrons are taken to have one mean free path λ, which isn't calculated. Correlations that make electrons heavier are left out."], "structure": {"cell": {"a": 5.702, "c": 10.682}, "sites": [["Cu", "4d", 0, 0.5, 0.25], ["Au", "2a", 0, 0, 0], ["Si", "2b", 0, 0, 0.5], ["Se", "8i", 0.2287, 0.2287, 0.3709]], "relaxed_in": "r²SCAN", "starting_structure": "a calculated one from the Alexandria database"}, "values": {"plasma_frequency_eV": 2.37, "rms_fermi_velocity_1e5_m_per_s": 2.39, "resistivity_times_mean_free_path_1e-16_ohm_m2": 23.3, "lowest_plasma_frequency_eV": 2.14, "highest_plasma_frequency_eV": 2.48, "resistivity_times_mean_free_path_along_best_axis_1e-16_ohm_m2": 20.5, "resistivity_times_mean_free_path_along_worst_axis_1e-16_ohm_m2": 32.1}, "ground_state": {"method": "r²SCAN", "program": "dft", "energy_above_hull_meV_per_atom": 57, "magnetic_order": "none"}, "notes_on_the_results": {"notes": ["The plasma frequency is 2.48 eV in the ab plane and 2.14 along c, with a root mean square of 2.37. On their own k-mesh, these sums have 0.82 states per eV and atom at the Fermi level.", "The resistivity times λ is 20.5 × 10⁻¹⁶ Ω m² in the ab plane and 32.1 along c, with a harmonic mean of 23.3."]}, "run_times": {"this_property": ["r²SCAN single point with band energies, 2 runs (8 atoms, 245 k-points): 22 s (bands at 50 k-points) and 31 s (bands at 114 k-points) on 4 vCPUs (AMD EPYC).", "r²SCAN single point with band energies (8 atoms, 245 k-points, bands at 320 k-points): 22 s on 16 vCPUs (AMD EPYC).", "BoltzTraP2, band interpolation and Boltzmann transport, 2 runs (8 atoms, 3 bands): 2 s (50 irreducible k-points) and 2 s (114 irreducible k-points) on 4 vCPUs (Intel Xeon).", "Together these used 9.7 vCPU-minutes."]}}